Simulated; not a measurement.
{"formula": "PbBOF3", "space_group": "P2_1/c", "property": "refractive index and optical absorption", "method": {"name": "r²SCAN with spin–orbit coupling, by independent particles, with the shift that would give HSE06's gap without the coupling, and without excitons, local fields or phonons", "program": "dft", "known_error": "In our tests it missed 15 measured gaps of compounds of Tl, Pb or Bi by 0.4 eV on average, mostly too low, and eight refractive indices were 4% too high."}, "notes": ["Each transition is smeared by 0.1 eV, which limits how well an onset is placed.", "In our tests on five halides of Tl or Pb, HSE06's gap with the coupling was 0.4 to 1.0 eV narrower than the measured one.", "The remaining notes are on the crystal's structure and ground state.", "The gap of a halide in r²SCAN+rVV10 is typically 25 to 35% too narrow, by our tests.", "With spin–orbit coupling a gap in r²SCAN+rVV10 is usually too narrow, so it needn't be nearer the real one than the gap without."], "values": {"refractive_index_at_long_wavelengths": 1.78, "electronic_permittivity": 3.16, "refractive_index_at_589_nm": 1.8, "refractive_index_at_589_nm_by_polarisation": {"at 5° from c": 1.79, "along b": 1.8, "nearly perpendicular to the bc plane": 1.82}, "birefringence_at_long_wavelengths": 0.022, "birefringence_at_589_nm": 0.025, "abbe_number": 42, "onset_of_direct_absorption_at_1_per_μm_eV": 6.12, "onset_above_band_gap_eV": 0.28, "onset_of_direct_absorption_at_10_per_μm_eV": 6.23, "direct_absorption_at_589_nm_per_μm": 0, "efficiency_of_an_ideal_solar_cell_0.5_μm_thick_by_direct_absorption_percent": 0.0}, "structure": {"cell": {"a": 4.435, "b": 14.472, "c": 4.359, "beta": 91.77}, "sites": [["Pb", "4e", 0.2063, 0.0913, 0.2546], ["B", "4e", 0.2902, 0.708, 0.6833], ["O", "4e", 0.2045, 0.7151, 0.3661], ["F", "4e", 0.1688, 0.6222, 0.791], ["F", "4e", 0.2497, 0.5034, 0.2719], ["F", "4e", 0.3856, 0.1947, 0.7809]], "relaxed_in": "r²SCAN+rVV10", "starting_structure": "a guess, made by putting other elements into another crystal's structure, and relaxing or resizing it with learned potentials"}, "ground_state": {"method": "r²SCAN+rVV10", "program": "dft", "energy_above_hull_meV_per_atom": 0, "magnetic_order": "none"}, "notes_on_the_results": {"notes": ["Every transition is moved up by 0.99 eV, which without the coupling would make the least direct gap 6.67 eV, as in HSE06. The coupling narrows r²SCAN's least direct gap by 0.55 eV, to 5.13 eV, which the shift makes 6.12 eV. It narrows r²SCAN's band gap by 0.50 eV, and the same change turns the 6.34 eV in HSE06 into 5.84 eV.", "The polarisations' onsets lie close together: their spread, from where one reaches 1 per μm to where all do, is 0.01 eV.", "Up to 13 eV, the mean ε₂, smoothed by 0.1 eV, has peaks of 4.3 at 6.5 eV, 4.3 at 8.5 eV and 4.1 at 9.6 eV.", "Without the coupling, by the same functional and shift, absorption would reach 1 per μm at 6.73 eV, which is 0.39 eV above its band gap of 6.34 eV; the spread between polarisations would be 0.32 eV; the index at 589 nm would be 1.78; the Abbe number would be 49.5; a film's efficiency would be 0.0%."]}, "run_times": {"this_property": ["r²SCAN single point (24 atoms, 32 k-points): 28 s on 4 vCPUs (Intel Xeon).", "r²SCAN single point (24 atoms, 140 k-points): 48 s on 16 vCPUs (Intel Xeon).", "r²SCAN single point with band energies (24 atoms, 32 k-points, bands at 100 k-points): 14 s on 16 vCPUs (Intel Xeon).", "r²SCAN single point with band energies, 2 runs (24 atoms, 32 k-points): 22 s (bands at 21 k-points) and 32 s (bands at 10 k-points) on 4 vCPUs (Intel Xeon).", "HSE06 single point with band energies (24 atoms, 18 k-points, bands at 9 k-points): 39 s on 16 vCPUs (Intel Xeon).", "r²SCAN+SOC single point with band energies (24 atoms, 32 k-points, with a search for the band edges over many further k-points): 18 s on 16 vCPUs (Intel Xeon).", "r²SCAN+SOC single point with independent-particle optics (24 atoms, 36 k-points, 972-point k-mesh for the optics, 314 bands): 17 min on 16 vCPUs (Intel Xeon).", "r²SCAN single point with independent-particle optics (24 atoms, 36 k-points, 972-point k-mesh for the optics, 157 bands): 2.3 min on 16 vCPUs (Intel Xeon).", "r²SCAN single point with independent-particle optics (24 atoms, 80 k-points, 40-point k-mesh for the optics, 157 bands, k·p interpolation between the k-points): 2.1 min on 4 vCPUs (Intel Xeon).", "Together these used 5.8 vCPU-hours."]}}